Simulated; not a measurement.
{"formula": "CuAuZn4", "space_group": "C2/m", "property": "Bader charges", "method": {"name": "r²SCAN, with Bader's analysis of the density", "program": "our DFT code", "known_error": "In our tests on over 100 crystals, our DFT code's and VASP's mean charges of an element differed by 0.01 e in the median, and by about 0.3 e at most, in perchlorates, where our DFT code's match a calculation with all the electrons."}, "notes": ["A Bader charge is not an oxidation state: in a salt it's usually smaller, and in an alloy it also counts how the atoms share the space.", "Our own script averages the atoms' charges, and gives any maximum of the density on a bond between two like atoms of a non-metal or metalloid to those atoms.", "Electrons between the atoms, as in an electride, count as an atom's unless the density has a maximum there.", "The values leave out spin–orbit coupling."], "structure": {"cell": {"a": 5.16, "b": 7.083, "c": 5.37, "beta": 112.34}, "sites": [["Cu", "2a", 0, 0, 0], ["Au", "2d", 0, 0.5, 0.5], ["Zn", "8j", 0.2472, 0.3093, 0.2333]], "relaxed_in": "r²SCAN", "starting_structure": "a calculated one from the Alexandria database"}, "values": {"mean_charges_e": {"Cu": -0.19, "Au": -0.85, "Zn": 0.26}, "mean_basin_volumes_Å3": {"Cu": 14.0, "Au": 21.8, "Zn": 13.8}}, "ground_state": {"method": "r²SCAN", "program": "our DFT code", "energy_above_hull_meV_per_atom": 80, "magnetic_order": "none"}, "run_times": {"this_property": ["Our DFT code, r²SCAN single point with Bader charges (6 atoms, 1,089 k-points): 51 s on 4 vCPUs (Intel Xeon)."]}}